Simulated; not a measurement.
{"material": "amorphous Si₃₃Ge₃₂Te₃₅", "nominal_atomic_percent": {"Ge": 32.0, "Si": 33.0, "Te": 35.0}, "how_its_cells_were_made": "A learned potential (a NEP) cooled 6 melts of about 100 atoms (starting temperature 1200 K) at 0.7 K/ps, under 0.3 GPa, and another, PET-MAD, annealed them. VASP, in r²SCAN+rVV10 without spin, then relaxed each glass's atoms and volume at 0 K. The melts were cooled under a load, which was chosen to bring six trial glasses near their measured densities. So fast a quench leaves more disorder than a real glass has, and the composition may really crystallise or unmix.", "cell": "Number 3 of 6. One cell's values scatter about the glass's.", "atoms_in_the_cell": {"Ge": 32, "Si": 33, "Te": 35}, "structure": {"method": "A learned potential's quench, last relaxed in r²SCAN+rVV10 by our DFT code.", "cubic_cell_side_angstrom": 14.075, "positions_angstrom": {"Ge": [[12.94, 13.8, 7.34], [10.22, 9.98, 3.81], [13.54, 14.03, 1.73], [13.35, 13.32, 11.42], [7.24, 6.02, 10.7], [1.36, 12.44, 0.89], [1.16, 7.03, 5.25], [1.62, 9.36, 8.18], [9.96, 2.13, 5.99], [3.92, 11.48, 6.05], [7.29, 2.35, 8.66], [2.92, 7.73, 6.8], [10.88, 7.85, 11.59], [13.28, 3.23, 4.8], [2.05, 13.06, 9.0], [0.01, 6.16, 13.77], [11.28, 8.03, 1.13], [7.19, 2.7, 0.46], [1.28, 2.45, 9.21], [4.06, 1.39, 6.55], [8.68, 0.43, 11.67], [3.95, 13.68, 4.79], [3.69, 5.52, 7.97], [0.26, 2.42, 13.57], [4.32, 8.58, 10.99], [2.77, 2.0, 2.18], [12.65, 7.12, 2.93], [7.28, 6.67, 13.06], [0.41, 9.69, 11.9], [14.06, 12.11, 5.9], [4.76, 0.53, 2.58], [12.09, 10.39, 5.76]], "Si": [[11.12, 13.26, 8.81], [9.55, 2.9, 8.23], [9.62, 11.64, 0.15], [9.22, 8.45, 2.19], [8.57, 13.11, 1.71], [4.93, 12.33, 11.45], [12.11, 1.12, 5.53], [11.44, 6.36, 4.84], [2.65, 11.99, 11.04], [8.14, 10.16, 11.15], [7.69, 0.09, 9.44], [3.42, 7.25, 12.76], [0.13, 0.32, 9.31], [0.91, 4.44, 12.38], [5.88, 10.24, 11.79], [12.35, 9.67, 10.74], [0.89, 11.96, 12.59], [1.34, 8.12, 13.46], [1.86, 11.51, 7.21], [11.76, 6.58, 13.39], [6.04, 9.89, 0.05], [5.65, 13.05, 9.35], [11.47, 11.91, 10.75], [2.32, 9.75, 10.4], [8.33, 9.75, 0.52], [8.21, 5.0, 0.49], [9.39, 12.11, 11.89], [6.26, 13.29, 1.18], [3.92, 0.36, 8.67], [8.81, 8.52, 12.68], [9.37, 6.94, 9.9], [6.03, 2.79, 6.65], [0.07, 5.47, 2.0]], "Te": [[5.55, 5.19, 6.06], [8.99, 13.02, 7.55], [4.57, 11.4, 1.4], [8.04, 6.27, 2.72], [7.56, 1.62, 5.0], [2.12, 9.17, 1.48], [1.89, 2.91, 6.66], [12.25, 0.83, 13.22], [9.77, 8.02, 5.74], [9.31, 1.48, 1.75], [10.67, 4.01, 4.12], [13.54, 2.89, 1.99], [8.18, 11.77, 3.88], [10.99, 1.59, 9.91], [2.22, 5.6, 3.32], [13.05, 8.97, 8.35], [10.51, 4.39, 13.64], [8.94, 9.28, 8.87], [2.37, 0.86, 13.83], [13.3, 5.81, 6.52], [7.05, 3.49, 11.01], [11.75, 13.46, 3.63], [3.65, 2.28, 10.28], [13.9, 9.13, 4.14], [1.35, 13.72, 4.22], [5.93, 0.17, 12.88], [11.96, 10.59, 0.69], [4.22, 9.13, 4.92], [3.42, 4.71, 12.72], [5.37, 3.13, 2.49], [0.07, 4.64, 10.03], [5.72, 11.02, 7.86], [5.13, 7.54, 0.6], [5.56, 7.3, 9.09], [10.13, 5.37, 8.06]]}}, "density": {"method": "The volume that VASP's r²SCAN+rVV10 gave after the learned potential's quench.", "known_error": "It was about 4% under the measured density in 32 chalcogenide glasses and films.", "g_per_cm3": 4.6}, "thermal_conductivity": {"method": "Calculated by the harmonic theory of Allen and Feldman, in r²SCAN+rVV10 without spin, by our plane-wave PAW DFT code. That relaxed the cell's atoms again at its volume, to 0.003 eV/Å, and found its force constants by perturbation theory, at 300 eV and Γ. They were interpolated to 4×4×4 wavevectors, with the long-ranged forces of the Born charges. A mode's diffusivity sums its couplings to the others by the heat flux, and we gave that sum's delta function a Gaussian's standard deviation of 0.49 meV, which is four spacings of the lower half of the modes. The modes have Bose–Einstein statistics, and the structure is frozen at every temperature. Anharmonicity, the long free paths of sound waves, any electrons' heat and a film's interfaces are left out.", "known_error": "It usually reads low, and it failed its check on changes. For about 35 chalcogenide glasses and films at room temperature, it gave a median of about 0.75 of the measured value, and 0.6 to 1.15 for eight in ten. Most bulk selenides read about 0.7, as did Ge₂Sb₂Te₅, the best-measured film, while one laboratory's films and two Te-rich glasses mostly read high. It followed the changes among bulk Ge–Ga–Se glasses, but among like tellurides it did worse than assuming none. Other temperatures are unchecked, and many such glasses soften or crystallise below 600 K.", "at_300_k_w_per_m_k": 0.174, "along_x_y_and_z_at_300_k_w_per_m_k": [0.183, 0.178, 0.16], "by_temperature_w_per_m_k": {"100 K": 0.152, "150 K": 0.164, "200 K": 0.169, "250 K": 0.172, "300 K": 0.174, "400 K": 0.176, "500 K": 0.177, "600 K": 0.177}}, "dielectric_response": {"method": "Perturbation theory in r²SCAN+rVV10 by our DFT code, on one shifted k-point, with the ions' part from the harmonic modes at Γ. One soft mode can dominate that part in a cell.", "known_error": "These weren't checked against measurements, and defect levels in a quenched cell's gap can inflate them. In 99 chalcogenide cells the electronic constant was a median 6% above that of a method in VASP, and the static one 9%. In this cell, the program warned that the k-points may be too few for this response.", "electronic_dielectric_constant": 15.6, "static_dielectric_constant": 23.7, "mean_born_charges_e": {"Ge": 0.76, "Si": 0.63, "Te": -1.29}}, "run_times": ["r²SCAN+rVV10 relaxation, perturbation theory with a field and Allen–Feldman sums in our DFT code (100 atoms): 772 s on 16 vCPUs (AMD EPYC)."]}